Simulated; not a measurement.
{"material": "amorphous Hf₄₈Al₃₆Si₁₆ oxynitride with 11% N", "family": "amorphous high-κ oxides", "design": {"base": "Hf", "second": "Al", "second_percent": 36, "third": "Si", "third_percent": 16, "fourth": null, "fourth_percent": 0, "nitrogen": 11}, "nominal_atomic_percent": {"Al": 13.21, "Hf": 17.61, "N": 6.96, "O": 56.34, "Si": 5.87}, "method": "One cell of this glass, which learned potentials quenched from the melt and DFT then relaxed. One cell's values scatter about the glass's. Springs kept the hot anions from pairing. So fast a quench leaves more disorder than a real glass has, and the composition may really crystallise or unmix. VASP then calculated the cells in r²SCAN+rVV10 at one k-point, without spin. A cell counts as relaxed if no force is over 0.15 eV/Å. A learned potential proposes how the ions follow a strain or a field, and directions in which it slides are pinned. That can leave one cell's modulus a fifth too high. The moduli are Voigt's averages, an upper bound. Neighbours are counted within 1.32 times the cation's usual distance to its three nearest anions, and their means are over the cations. The mean bond length averages each kind of bond's median. The formation energy is from the elements' crystals and molecules, whose runs had their own cutoff and k-meshes, with no correction. The electrons' responses are plain r²SCAN's. The spectrum is of independent electrons on a finer mesh, with the empty bands raised by HSE06's shift. Tauc's line is fitted where α is 30,000 to 200,000 per cm, and no gap is given where it ends well below the cells' lowest transitions. The index is at 633 nm, from ε∞ in a finite field, with that spectrum's dispersion.", "check_against_measurements": {"summary": "Against measurements on dense films and bulk glasses of oxides and oxynitrides, this method's mean error, and its root-mean-square error in a change, were: density 1% low and 5% (45 cases); Young's modulus 18% low and 21% (29 cases); index 1% high and 3% (34 cases); dielectric constant κ 3% low and 37% (76 cases); Tauc gap 13% low and 23% (31 cases, and 1 with no value). Over amorphous materials of all sorts, they were 1% high and 2% for 50 bond lengths, and 1% high and 13% for 53 coordination numbers. No formation energy or thermal conductivity was compared.", "properties": {"density": {"bar": "met", "least_change_taken_as_resolved": "12%"}, "Young's modulus": {"bar": "missed, with an error in a change of 21% (23% among films), against a bar of 11% and 64% for predicting no change", "least_change_taken_as_resolved": "26%"}, "refractive index": {"bar": "missed, with an error in a change of 4.1% among films, against a bar of 3.5% and 19% for predicting no change", "least_change_taken_as_resolved": "7%"}, "dielectric constant κ": {"bar": "missed, with an error in a change of 37% (45% among films), against a bar of 15% and 90% for predicting no change", "least_change_taken_as_resolved": "57%"}, "Tauc gap": {"bar": "missed, with an error in a change of 23%, against a bar of 9% and 39% for predicting no change", "least_change_taken_as_resolved": "26%"}, "mean bond length": {"bar": "missed, with an error in a change of 2.7% among films, against a bar of 2% and 22% for predicting no change", "least_change_taken_as_resolved": "4%"}, "mean coordination number": {"bar": "missed, with an error in a change of 13% (15% among films), against a bar of 10% and 69% for predicting no change", "least_change_taken_as_resolved": "17%"}}}, "atoms_in_the_cell": {"Al": 15, "Hf": 18, "N": 7, "O": 58, "Si": 5}, "density_g_per_cm3": 6.353, "youngs_modulus_gpa": 152.441, "mean_coordination": 5.211, "mean_bond_length_angstrom": 1.964, "formation_energy_ev_per_atom": -3.191, "bulk_modulus_gpa": 123.055, "shear_modulus_gpa": 58.924, "failures": [], "structure_from_the_learned_potential": {"cubic_cell_side_angstrom": 10.779, "positions_angstrom": {"Al": [[5.468, 5.985, 0.763], [4.179, 10.008, 3.385], [10.002, 1.366, 1.072], [7.594, 8.267, 8.56], [8.613, 7.487, 0.828], [5.496, 0.422, 10.382], [2.734, 7.489, 7.559], [10.553, 2.12, 8.699], [3.925, 6.838, 3.45], [0.326, 9.527, 0.675], [2.588, 0.965, 1.019], [1.909, 10.156, 9.075], [9.82, 10.532, 9.124], [2.227, 3.989, 2.724], [2.641, 9.189, 5.339]], "Hf": [[4.982, 5.075, 8.888], [7.554, 4.074, 1.045], [6.36, 4.679, 4.179], [5.664, 7.337, 6.479], [3.888, 2.124, 8.242], [1.272, 4.666, 8.401], [0.782, 0.709, 3.549], [7.294, 2.198, 7.718], [10.557, 7.191, 9.339], [9.389, 5.506, 3.422], [8.335, 5.273, 6.959], [8.251, 9.619, 6.096], [1.245, 6.236, 4.852], [8.398, 2.012, 4.476], [5.055, 10.346, 7.05], [0.977, 3.126, 5.717], [7.579, 10.548, 2.25], [3.808, 1.933, 5.018]], "N": [[3.996, 1.578, 10.568], [5.803, 8.629, 8.367], [2.634, 5.584, 3.554], [2.66, 2.389, 6.576], [10.497, 7.168, 3.757], [5.738, 9.575, 2.622], [9.747, 10.632, 0.163]], "O": [[3.151, 4.031, 8.714], [3.313, 8.473, 3.842], [10.746, 4.564, 4.522], [4.934, 3.414, 4.431], [0.757, 2.995, 9.941], [8.024, 0.825, 6.228], [7.803, 7.578, 6.889], [6.391, 5.63, 7.407], [9.455, 3.101, 0.633], [0.402, 9.065, 9.027], [1.643, 6.596, 8.658], [1.489, 10.432, 5.0], [10.412, 1.769, 4.932], [5.206, 1.592, 6.591], [0.782, 4.28, 1.722], [10.479, 7.84, 0.542], [3.015, 0.314, 2.636], [0.933, 1.49, 1.573], [4.72, 6.834, 10.068], [4.351, 4.562, 0.17], [7.567, 3.412, 5.809], [1.977, 2.583, 3.946], [5.282, 6.457, 4.619], [6.049, 2.783, 1.065], [6.915, 0.305, 0.555], [4.094, 6.36, 7.487], [8.225, 3.84, 8.286], [8.779, 5.805, 1.502], [5.613, 3.203, 8.539], [10.748, 3.302, 7.46], [3.071, 8.603, 8.996], [3.902, 8.658, 6.542], [10.001, 6.077, 7.694], [1.714, 7.8, 6.09], [0.621, 0.613, 8.57], [3.34, 2.939, 1.848], [8.958, 1.401, 8.743], [4.5, 7.233, 1.796], [8.673, 9.61, 8.095], [9.416, 9.588, 4.516], [4.875, 9.354, 0.04], [8.04, 5.8, 4.859], [1.622, 4.995, 6.428], [10.77, 5.266, 10.136], [8.513, 7.465, 9.779], [4.097, 10.657, 5.051], [6.693, 5.155, 10.416], [6.339, 9.309, 5.765], [9.358, 1.066, 2.707], [6.17, 5.181, 2.248], [3.337, 0.122, 8.145], [8.675, 8.664, 2.275], [0.361, 9.625, 2.528], [1.92, 10.275, 0.109], [8.085, 3.701, 3.183], [6.743, 7.611, 0.876], [5.994, 0.61, 8.69], [6.969, 0.967, 3.699]], "Si": [[0.085, 3.972, 0.322], [10.006, 8.677, 3.286], [5.508, 8.507, 1.414], [4.598, 8.339, 9.5], [4.478, 3.007, 0.696]]}}, "structure_relaxed_by_dft": {"cubic_cell_side_angstrom": 10.773, "positions_angstrom": {"Al": [[5.463, 5.982, 0.755], [4.171, 9.991, 3.385], [9.988, 1.355, 1.071], [7.599, 8.258, 8.554], [8.609, 7.476, 0.825], [5.492, 0.428, 10.379], [2.732, 7.489, 7.565], [10.533, 2.12, 8.698], [3.922, 6.834, 3.446], [0.338, 9.52, 0.68], [2.583, 0.978, 1.029], [1.914, 10.165, 9.07], [9.814, 10.525, 9.122], [2.208, 3.98, 2.737], [2.642, 9.194, 5.352]], "Hf": [[4.979, 5.077, 8.877], [7.547, 4.076, 1.034], [6.366, 4.689, 4.168], [5.658, 7.328, 6.468], [3.89, 2.132, 8.219], [1.267, 4.668, 8.403], [0.765, 0.71, 3.554], [7.284, 2.197, 7.695], [10.564, 7.192, 9.341], [9.402, 5.478, 3.41], [8.333, 5.27, 6.955], [8.261, 9.599, 6.096], [1.252, 6.247, 4.864], [8.383, 2.004, 4.477], [5.054, 10.342, 7.038], [0.983, 3.131, 5.72], [7.577, 10.539, 2.254], [3.821, 1.925, 4.985]], "N": [[3.991, 1.581, 10.563], [5.808, 8.627, 8.361], [2.631, 5.574, 3.564], [2.683, 2.393, 6.547], [10.487, 7.159, 3.76], [5.741, 9.553, 2.637], [9.743, 10.615, 0.167]], "O": [[3.15, 4.033, 8.71], [3.302, 8.46, 3.851], [10.77, 4.574, 4.516], [4.943, 3.42, 4.413], [0.755, 2.997, 9.938], [8.02, 0.809, 6.217], [7.808, 7.564, 6.886], [6.388, 5.635, 7.407], [9.443, 3.089, 0.628], [0.418, 9.065, 9.017], [1.649, 6.596, 8.665], [1.481, 10.432, 5.007], [10.398, 1.787, 4.923], [5.207, 1.59, 6.565], [0.747, 4.275, 1.75], [10.478, 7.836, 0.542], [3.025, 0.329, 2.647], [0.923, 1.485, 1.579], [4.714, 6.829, 10.058], [4.346, 4.561, 0.17], [7.569, 3.409, 5.813], [1.977, 2.576, 3.947], [5.282, 6.46, 4.61], [6.039, 2.784, 1.078], [6.909, 0.306, 0.559], [4.091, 6.359, 7.477], [8.221, 3.837, 8.285], [8.772, 5.797, 1.496], [5.616, 3.209, 8.512], [10.75, 3.294, 7.458], [3.076, 8.605, 8.994], [3.904, 8.649, 6.543], [10.007, 6.06, 7.697], [1.705, 7.808, 6.103], [0.623, 0.622, 8.567], [3.307, 2.936, 1.832], [8.944, 1.391, 8.729], [4.496, 7.222, 1.791], [8.686, 9.597, 8.086], [9.408, 9.603, 4.496], [4.879, 9.352, 0.04], [8.049, 5.784, 4.854], [1.619, 4.996, 6.436], [0.007, 5.274, 10.153], [8.513, 7.455, 9.774], [4.086, 10.633, 5.055], [6.68, 5.153, 10.404], [6.345, 9.302, 5.777], [9.338, 1.062, 2.706], [6.167, 5.188, 2.241], [3.332, 0.126, 8.134], [8.667, 8.652, 2.267], [0.363, 9.616, 2.526], [1.924, 10.28, 0.115], [8.078, 3.698, 3.176], [6.741, 7.605, 0.866], [5.972, 0.625, 8.681], [6.947, 0.97, 3.69]], "Si": [[0.078, 3.97, 0.331], [10.0, 8.667, 3.28], [5.508, 8.498, 1.416], [4.602, 8.336, 9.496], [4.466, 3.007, 0.697]]}}, "run_times": ["melt and quench on the learned potential PET-MAD-S 1.6 (with VASP's single points, to correct its pressure), 6 runs (98 to 103 atoms): 5,700 to 7,317 s each on 4 vCPUs (AMD EPYC).", "r²SCAN+rVV10 relaxation in VASP, 6 runs (98 to 103 atoms): 254 to 579 s each on 16 vCPUs (AMD EPYC, Intel Xeon).", "r²SCAN response to a field in VASP, 4 runs (98 to 101 atoms): 636 to 1,251 s each on 16 vCPUs (AMD EPYC, Intel Xeon).", "r²SCAN+rVV10 force constants in VASP, 4 runs (98 to 101 atoms): 427 to 1,546 s each on 16 vCPUs (AMD EPYC, Intel Xeon).", "r²SCAN+rVV10 elastic constants in VASP, 6 runs (98 to 103 atoms): 684 to 2,695 s each on 16 vCPUs (AMD EPYC, Intel Xeon).", "HSE06 levels in VASP, 4 runs (98 to 101 atoms): 155 to 217 s each on 16 vCPUs (AMD EPYC).", "r²SCAN optical spectrum in VASP, 4 runs (98 to 101 atoms): 558 to 1,059 s each on 16 vCPUs (AMD EPYC, Intel Xeon)."]}